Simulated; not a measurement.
{"material": "amorphous AlN", "defect": "B in place of Al", "method": "These results are calculated by density functional theory, in the hybrid HSE06 unless a key names another functional. The film is modelled by 6 periodic cells, with no surface, which were chosen from 12 for a low energy and a wide gap. First the learned potential PET-MAD-S 1.6 quenched them from the melt at about 100 K/ps, with springs to keep hot anions from pairing. r²SCAN then aged each by keeping whichever of over 100 local disturbances lowered it, and r²SCAN+rVV10 relaxed it to zero stress. Plain r²SCAN then relaxed its atoms once more. Each site is a random Al atom of a cell. The film only relaxes about the defect, and isn't melted or annealed with it, so an impurity that was there during growth may be bonded otherwise. Our plane-wave PAW DFT code relaxed each charge at fixed volume and spin, first in r²SCAN (500 eV) from distorted starts and from the neighbouring charges' structures, and then in HSE06 (450 eV) from the best of those, at the k-point (¼, ¼, ¼), with Γ too for the band edges. Spin–orbit coupling and zero-point motion are left out. Charged cells have Kumagai and Oba's correction, and vertical levels that of Gake et al., both in our own code, with the film's dielectric constants from perturbation theory in r²SCAN, at Γ in one to three of its cells.", "known_error": "In our tests, mostly on vacancies, H and main-group guests in oxides and nitrides, a site's thermodynamic level in HSE06 moved by 0.05 eV in VASP at the same structures (root mean square), by 0.2 in a cell four times as large, and by 0.2 with 60% more starts, which moved a mean of six sites by 0.1. Most hardly moved, and a few by 1 eV or more. Those starts moved HSE06's vertical levels by 0.4 eV, and formation energies in both HSE06 and r²SCAN by 0.2, apart from two sites in Si₃N₄. Where we compared them, HSE06's gaps of such cells lay from about 1.5 eV under measured ones (SiO₂ and AlN) to about 1 over (Nb₂O₅), so whether a level near an edge is in a real film's gap isn't settled.", "check_against_measurements": "We found no measured level of an identified defect in an amorphous nitride. In HSE06, eleven vertical levels in amorphous oxides were 0.9 eV from measured absorption, photoemission and detrapping energies (root mean square), which misses our bar of 0.6, though an absorption also has the attraction that these leave out. The error in a change was 1.2 eV, against 2.1 for predicting none. HSE06's thermodynamic levels in two silicate glasses failed against redox potentials in melts: under 80% of pairs were in order, and changes were worse than predicting none. A melt compensates each charge and these cells don't, and the errors follow the defect's charge, by about 1 eV for each unit.", "definitions": "A level is the Fermi level at which two relaxed charges are equal in energy, whatever barrier lies between them. A vertical level keeps the atoms of its first charge, and has no attraction between electron and hole. Each method's edges are its own highest filled and lowest empty levels of the same cell with nothing added. They can be tail states, and they and the film's own traps can lie on the miscoordinated atoms that a fast quench leaves. U is the level at which a charge gains an electron less that at which it loses one. It is given only at sites where every carrier is on or beside the defect, and the spin on the B changes in both steps with no bond between anions made or broken, so its mean needn't be the difference of the mean levels. A carrier counts as spread if under about half of it lies in a sphere of 15 atoms' volume. So small a cell can't hold a shallow, hydrogen-like state. A state with no unpaired electron is spin-restricted. Each method has its own state of each charge, which is the lowest that it found, except that one with a spread carrier has to be 0.7 eV lower to count, and one with a carrier trapped elsewhere 0.5 eV. Charges that weren't tried can be lower, as the film itself can trap further carriers. A bond is any contact within 0.45 Å of the covalent radii's sum that no third atom bridges at over 80°. Formation energies have the Fermi level at the method's own valence edge, and exchange atoms with α-rhombohedral B and fcc Al. They leave out what the glass itself gained, where undoing the defect shows a gain. If the B held all the change, its formal valence would be the charge plus 3. An atom's spin or share is that in its Voronoi cell.", "charges_tried": ["+1", "0", "−1"], "site": "5 of 6", "place_angstrom": [2.81, 4.69, 3.76], "bonds_of_the_Al_that_was_there_in_r2scan": "N at 1.89, N at 1.91, N at 1.92, N at 1.96 Å", "the_host_cells_atoms_by_number_of_bonds_in_r2scan": {"Al": {"3": 2, "4": 50, "5": 2}, "N": {"3": 3, "4": 48, "5": 3}}, "structure_before_relaxing_made_from_the_r2scan_host": {"lattice_angstrom": [[10.479, -0.015, 0.032], [-0.015, 10.631, 0.062], [0.032, 0.062, 10.522]], "positions_angstrom": {"Al1": [3.15, 1.69, 5.89], "Al2": [1.75, 6.84, 5.74], "Al3": [10.29, 4.78, 3.6], "Al4": [6.52, 10.63, 10.24], "Al5": [8.08, 7.09, 2.48], "Al6": [2.25, 2.77, 8.8], "Al7": [0.48, 4.71, 6.62], "Al8": [5.97, 8.87, 3.47], "Al9": [9.98, 8.97, 7.02], "Al10": [8.47, 1.55, 9.95], "Al11": [3.83, 9.45, 5.52], "Al12": [2.97, 8.74, 2.9], "Al13": [4.85, 1.46, 7.86], "Al14": [4.55, 6.6, 1.9], "Al15": [8.0, 0.51, 7.07], "Al16": [7.97, 5.59, 5.41], "Al17": [8.32, 9.63, 1.28], "Al18": [0.63, 9.84, 2.33], "Al19": [9.01, 6.24, 8.34], "Al20": [2.17, 10.35, 8.19], "Al21": [5.87, 0.84, 5.16], "Al22": [10.29, 8.22, 10.36], "Al23": [1.4, 5.69, 9.27], "Al24": [7.61, 2.98, 6.95], "Al25": [4.69, 9.55, 8.3], "Al26": [9.5, 5.53, 0.59], "Al27": [3.67, 4.59, 6.86], "Al28": [9.61, 3.19, 1.52], "Al29": [6.46, 1.45, 2.33], "Al30": [1.29, 6.65, 1.68], "Al31": [5.45, 3.51, 4.5], "Al32": [6.77, 8.62, 6.18], "Al33": [7.8, 8.93, 8.92], "Al34": [0.27, 1.67, 6.6], "Al35": [8.44, 10.18, 4.32], "Al36": [1.11, 10.14, 5.19], "Al37": [10.3, 7.6, 4.13], "Al38": [8.29, 2.49, 4.54], "Al39": [2.15, 4.25, 1.29], "Al40": [4.29, 5.2, 9.83], "Al41": [3.2, 1.28, 3.08], "Al42": [3.3, 7.14, 7.7], "Al43": [6.4, 7.1, 0.09], "Al44": [0.46, 1.57, 3.57], "Al45": [6.67, 4.56, 1.71], "Al46": [0.76, 0.87, 0.32], "Al47": [4.6, 3.0, 1.59], "Al48": [9.87, 3.48, 9.01], "Al49": [4.78, 6.69, 4.98], "Al50": [6.12, 6.61, 7.74], "Al51": [3.08, 8.1, 10.41], "Al52": [7.17, 4.3, 9.81], "Al53": [3.65, 0.27, 0.32], "N54": [0.52, 8.19, 5.66], "N55": [8.35, 9.56, 6.15], "N56": [5.46, 4.02, 0.19], "N57": [6.38, 1.46, 6.85], "N58": [1.44, 0.96, 2.08], "N59": [7.03, 8.83, 0.12], "N60": [2.55, 4.32, 9.96], "N61": [4.51, 6.86, 0.05], "N62": [4.45, 1.88, 4.63], "N63": [1.21, 5.18, 4.79], "N64": [0.7, 3.12, 7.72], "N65": [4.61, 1.12, 1.71], "N66": [10.1, 2.3, 10.51], "N67": [3.46, 7.63, 5.92], "N68": [1.12, 8.05, 2.85], "N69": [10.17, 9.85, 0.72], "N70": [7.52, 0.82, 0.94], "N71": [9.23, 7.23, 1.07], "N72": [8.23, 4.23, 0.87], "N73": [10.2, 10.42, 3.93], "N74": [2.76, 10.07, 4.18], "N75": [8.03, 3.07, 8.78], "N76": [2.99, 3.21, 2.56], "N77": [7.16, 3.85, 5.32], "N78": [7.3, 1.01, 3.95], "N79": [6.04, 3.28, 2.76], "N80": [4.96, 0.36, 9.4], "N81": [1.91, 5.82, 7.39], "N82": [6.17, 8.52, 7.93], "N83": [3.09, 8.7, 8.66], "N84": [1.46, 1.66, 5.15], "N85": [6.47, 6.35, 1.88], "N86": [8.98, 1.88, 6.21], "N87": [9.02, 6.21, 3.88], "N88": [6.53, 6.78, 5.82], "N89": [3.71, 0.08, 6.93], "N90": [3.1, 9.31, 1.16], "N91": [3.58, 2.82, 7.44], "N92": [2.9, 5.79, 2.19], "N93": [2.22, 0.99, 9.6], "N94": [9.24, 5.37, 6.74], "N95": [5.63, 9.62, 5.1], "N96": [1.43, 7.2, 10.4], "N97": [7.24, 6.08, 9.14], "N98": [9.44, 8.08, 8.59], "N99": [7.76, 8.91, 3.01], "N100": [4.2, 4.88, 5.02], "N101": [8.02, 0.14, 8.86], "N102": [0.66, 10.47, 7.12], "N103": [4.56, 7.74, 3.34], "N104": [0.38, 4.84, 1.72], "N105": [4.53, 5.74, 8.02], "N106": [10.12, 5.24, 9.42], "N107": [9.69, 2.97, 3.39], "B108": [2.81, 4.69, 3.76]}}, "gap_in_hse06_ev": 3.39, "gap_in_r2scan_ev": 2.66, "levels": [{"charges": "+1/0", "above_valence_edge_in_hse06_ev": 0.51, "below_conduction_edge_in_hse06_ev": 2.88, "above_valence_edge_in_r2scan_ev": 0.02, "notes_on_hse06": ["Here the spin changes on the atoms beside the B, and hardly on the B itself."]}, {"charges": "0/−1", "above_valence_edge_in_hse06_ev": 3.03, "below_conduction_edge_in_hse06_ev": 0.36, "above_valence_edge_in_r2scan_ev": 2.41, "notes_on_hse06": ["Here a carrier lies mainly on the film's atoms beyond the defect's first neighbours at charge −1, in a trap that the film has anyway or that the defect made."]}], "vertical_levels": [{"from_charge": "+1", "to_charge": "0", "above_valence_edge_in_hse06_ev": 1.93, "below_conduction_edge_in_hse06_ev": 1.46}], "states_in_hse06": [{"charge": "+1", "unpaired_electrons": 1, "carriers": "on or beside the defect", "lowest_of_the_charges_tried_at_fermi_levels": "below 0.51 eV", "formation_energy_in_r2scan_ev": 1.91, "correction_included_in_hse06_ev": 0.08, "bonds_of_the_added_B": "N at 1.45, N at 1.50, N at 1.51 Å", "atoms_with_most_spin": [{"atom": "N92", "spin": 0.47, "from_the_added_atom_angstrom": 1.5, "bonds": "B at 1.45, Al at 1.86, Al at 1.95 Å"}, {"atom": "N76", "spin": 0.41, "from_the_added_atom_angstrom": 1.5, "bonds": "B at 1.50, Al at 1.89, Al at 1.91 Å"}], "unpaired_electrons_tried_in_either_method": [1], "starts": {"HSE06": 3, "r²SCAN": 11}, "largest_force_ev_per_angstrom": 0.011, "relaxed_positions_of_atoms_that_moved_over_0.15_angstrom": {"Al30": [0.75, 6.82, 1.6], "Al37": [10.46, 7.22, 4.32], "Al41": [3.25, 1.07, 3.13], "N63": [0.92, 5.51, 4.88], "N71": [9.39, 7.18, 1.11], "N76": [3.13, 3.45, 2.64], "N92": [3.21, 5.6, 2.4], "N100": [4.11, 4.84, 4.8], "B108": [3.39, 4.65, 3.49]}}, {"charge": "0", "unpaired_electrons": 0, "lowest_of_the_charges_tried_at_fermi_levels": "above 0.51 eV and below 3.03 eV", "formation_energy_in_r2scan_ev": 1.93, "bonds_of_the_added_B": "N at 1.49, N at 1.50, N at 1.55 Å", "unpaired_electrons_tried_in_either_method": [0], "starts": {"HSE06": 1, "r²SCAN": 8}, "largest_force_ev_per_angstrom": 0.023, "relaxed_positions_of_atoms_that_moved_over_0.15_angstrom": {"Al7": [0.37, 4.83, 6.63], "Al37": [10.45, 7.24, 4.27], "N63": [0.9, 5.51, 4.87], "N76": [3.15, 3.32, 2.65], "N92": [3.03, 5.67, 2.29], "N94": [9.08, 5.36, 6.8], "N100": [4.09, 4.87, 4.67], "B108": [3.35, 4.64, 3.33]}}, {"charge": "−1", "unpaired_electrons": 1, "carriers": "some trapped elsewhere in the film", "lowest_of_the_charges_tried_at_fermi_levels": "above 3.03 eV", "formation_energy_in_r2scan_ev": 4.34, "correction_included_in_hse06_ev": 0.26, "bonds_of_the_added_B": "N at 1.49, N at 1.50, N at 1.55 Å", "atoms_with_most_spin": [{"atom": "Al8", "spin": 0.45, "from_the_added_atom_angstrom": 5.2, "bonds": "N at 1.89, N at 1.89, N at 1.91 Å"}, {"atom": "Al29", "spin": 0.13, "from_the_added_atom_angstrom": 4.6, "bonds": "N at 1.87, N at 1.91, N at 1.98, N at 2.01 Å"}], "unpaired_electrons_tried_in_either_method": [1], "starts": {"HSE06": 2, "r²SCAN": 11}, "largest_force_ev_per_angstrom": 0.022, "relaxed_positions_of_atoms_that_moved_over_0.15_angstrom": {"Al7": [0.38, 4.83, 6.63], "Al8": [5.92, 9.15, 3.32], "Al29": [6.38, 1.28, 2.35], "Al37": [10.44, 7.25, 4.26], "N63": [0.91, 5.51, 4.87], "N65": [4.51, 1.21, 1.62], "N76": [3.15, 3.35, 2.67], "N92": [3.04, 5.69, 2.29], "N94": [9.1, 5.36, 6.81], "N100": [4.11, 4.89, 4.67], "B108": [3.35, 4.66, 3.34]}}]}